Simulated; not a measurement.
{"formula": "Cs2MgH4", "space_group": "Pnma", "property": "spin–orbit splittings at the band edges", "method": {"name": "r²SCAN with spin–orbit coupling", "program": "dft", "known_error": "In our tests on 11 semiconductors with no atom heavier than tellurium, r²SCAN's split-off energies were typically 5% under the measured ones (in Carrier and Wei, arXiv:cond-mat/0403409), while its gaps are usually too narrow, and its spin splittings have had only one test against measurement (Sakano et al., arXiv:1205.3005)."}, "notes": ["The bands, and so the gap, were made self-consistent with spin–orbit coupling, with no atom moved.", "The crystal has an inversion, which with time reversal keeps every level twofold, so no band's spins are split.", "Coordinates of k are in the reciprocal axes of the conventional cell.", "The remaining notes are on the crystal's structure and ground state.", "The gap in r²SCAN is typically 20 to 30% too narrow, by our tests."], "structure": {"cell": {"a": 8.62, "b": 6.563, "c": 11.546}, "sites": [["Cs", "4c", 0.0139, 0.25, 0.1944], ["Cs", "4c", 0.3417, 0.25, 0.9078], ["Mg", "4c", 0.2666, 0.25, 0.5808], ["H", "4c", 0.1929, 0.25, 0.43], ["H", "4c", 0.4804, 0.25, 0.5902], ["H", "8d", 0.1873, 0.02, 0.6509]], "relaxed_in": "r²SCAN", "starting_structure": "a measured one, of the deuterated compound, from the Crystallography Open Database"}, "values": {"r²SCAN_gap_without_the_coupling_eV": 4.3, "r²SCAN_gap_with_the_coupling_eV": 4.3, "valence_top_at": "near k = (0, 0.25, 0.33)", "conduction_bottom_at": "near k = (0, 0.33, 0)", "valence_spin_splitting_meV": 0, "valence_spin_splitting_coefficient_α_eV_Å": 0, "conduction_spin_splitting_meV": 0, "conduction_spin_splitting_coefficient_α_eV_Å": 0}, "ground_state": {"method": "r²SCAN", "program": "dft", "energy_above_hull_meV_per_atom": 6, "magnetic_order": "none"}, "notes_on_the_results": {"notes": ["Without the coupling, neither edge is a threefold level that lies clear of the other bands, so no split-off energy is given."]}, "run_times": {"this_property": ["r²SCAN+SOC single point with band energies (28 atoms, 18 k-points, with a search for the band edges over many further k-points): 25 s on 16 vCPUs (AMD EPYC)."]}}